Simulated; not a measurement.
{"subject": "BAs with Si on 6.25% of the B sites (2.3×10²¹ cm⁻³)", "series": ["Dopants on 6.25% of the B sites of BAs (2.3×10²¹ cm⁻³)", "Si on B in BAs"], "host": {"name": "BAs", "space_group": "F-43m", "conventional_vectors_ang": {"a": [4.784, 0.0, 0.0], "b": [0.0, 4.784, 0.0], "c": [0.0, 0.0, 4.784]}, "about": "Its lattice was relaxed beforehand in our DFT code, with r²SCAN.", "conduction_edge_at": "0.80 of the way from Γ to X", "valence_edge_at": "Γ"}, "cell": {"about": "One neutral dopant in a periodic cell with the undoped lattice, so the dopants form an ordered array, all of them substitutional, with no pairs, clusters or compensating defects. It doesn't show whether so much can be dissolved, or how much of it would be active in a real sample. In particular, one neutral dopant can't form a negative DX centre by taking another's electron.", "formula": "B15As16Si", "nearest_dopants_apart_ang": 8.3, "vectors_ang": [[-4.784, 4.784, 4.784], [4.784, -4.784, 4.784], [4.784, 4.784, -4.784]]}, "structure": {"method": "r²SCAN in VASP 6.6.1 (our patched build), on a k-mesh of 4×4×4, shifted off Γ, with our own optimiser. PBEsol first relaxed 6 starts with no symmetry in a cell of 64 atoms: the dopant on its site, with its neighbours moved out or in, with a bond broken in either of two ways, and shaken. r²SCAN then relaxed the lowest few there, each with the symmetry that it nearly had, and the best once more with no symmetry and a bond stretched. The lowest, and up to three others that might be lower at this concentration, were then relaxed in this cell. A form with less symmetry is taken only if it's lower by about 0.03 eV. In r²SCAN, a dopant whose valence differs from the replaced atom's began with a moment, and unless one is given lost it, or was lower without it. A hybrid's own relaxation, which wasn't run, might trap a carrier that this leaves free.", "site": "B site, beside 4 As", "point_group": "-43m", "keeps_the_site's_symmetry": true, "dopant's_move_ang": 0.0, "bonds_ang": ["As 2.276", "As 2.276", "As 2.276", "As 2.276"], "the_replaced_atom's_bonds_ang": ["As 2.072", "As 2.072", "As 2.072", "As 2.072"], "atoms_near_the_dopant_ang": ["Si 0.000 0.000 0.000", "As 1.314 -1.314 -1.314", "As -1.314 1.314 -1.314", "As -1.314 -1.314 1.314", "As 1.314 1.314 1.314", "B 0.006 -2.425 2.425", "B 0.006 2.425 -2.425", "B -2.425 0.006 2.425", "B 2.425 2.425 -0.006", "B 2.425 -0.006 2.425", "B -2.425 2.425 0.006", "B -0.006 2.425 2.425", "B -0.006 -2.425 -2.425", "B 2.425 0.006 -2.425", "B 2.425 -2.425 0.006", "B -2.425 -0.006 -2.425", "B -2.425 -2.425 -0.006", "As -1.180 1.180 3.591", "As -1.180 -1.180 -3.591", "As -1.180 -3.591 -1.180", "As -1.180 3.591 1.180", "As 1.180 -3.591 1.180", "As -3.591 -1.180 -1.180", "As 1.180 1.180 -3.591", "As 3.591 1.180 -1.180", "As 3.591 -1.180 1.180", "As 1.180 -1.180 3.591", "As -3.591 1.180 1.180", "As 1.180 3.591 -1.180"]}, "lattice_strain": {"method": "r²SCAN in VASP 6.6.1 (our patched build): the doped cell's stress, less the undoped cell's and corrected for the plane waves' cutoff and the forces left on its atoms, over the host's stiffness. This is the strain that would free the cell, to first order, averaged over the dopant's orientations. It includes the free carriers' own effect. The bands below are at the undoped lattice, and the gap's further change is the undoped host's under this strain, in r²SCAN.", "known_error": "Against measured lattices, for 17 dopants in Si, Ge, diamond, GaAs, GaSb and two oxides, the median error in the strain over the dopants' density was 0.25 Å³, or 9%, with every sign right, which passed our check. In those oxides, Nb's in SrTiO₃ was 1% too large, and Sn's in In₂O₃ 37% too small. It has no layered host.", "mean_linear_strain_percent": 0.994, "linear_strain_over_the_dopants'_density_ang3": 4.36, "gap's_further_change_eV": 0.031}, "bands": {"method": "Each method is a self-consistent run in VASP 6.6.1 (our patched build) on the structure above, with a Gaussian smearing of 0.08 eV and no spin–orbit coupling. Our own script unfolds its orbitals by projecting them on the host's Bloch states. A doped cell's band edge is where most of the weight of the host's edge state has gone, so the dopant's own states may lie in the gap beyond it. Where the dopant splits degenerate states, an edge or valley is the mean of those that fold onto one k-point of the cell. Changes are from the same cell with no dopant, and an edge's own shift is against the mean potential at the cores of the host's atoms beyond the dopant's neighbours. A share on an atom is that of the weight within all the atoms' spheres. Carriers count as free where over half of their orbital (or 35%, if that gives a whole number of them) lies on the host's few states nearest the edge, or nearly all on its nearest dozen, and the edge itself holds some. Two filled orbitals that share one such state evenly count as one. The plane waves reach 330 eV, with the PAW files As_GW, B_GW and Si_GW. The undoped host's Fermi surface for that many carriers comes from fine k-meshes of its primitive cell, in the same method, at 0 K, and gives the rigid bands' values. The unfolded band's shift and slope at 4 pairs of k-points then give the values with the dopant, and those with the same carriers in a uniform background in its place. Those points lie away from the array's Bragg planes, on HSE06's surface for the nearest of 0.5, 1, 2 or 3 carriers in the cell. An ordered array also slows an orbital just by mixing in the host's states that it folds nearby, as a random alloy wouldn't. So the slope is divided by that which the same mixture of up to 14 of the nearest would have in the rigid bands. The Fermi level and the edges keep the array's repulsion between those states, except among nearly level ones, whose mean is taken. The optical mass is ne²/ε₀ωp², with ωp unscreened, so a measured plasma edge lies lower by about √ε∞. It has no enhancement by phonons. None of these functionals has the carriers' dynamical screening, which narrows a real doped crystal's gap, and only the hybrid has part of their exchange. The array folds host states near the conduction edge onto each other, and the dopant's self-consistent potential mixes them. The scattering potential is the root-mean-square matrix element between those that first become nearly level, about 0.22 eV from the edge and 1.31 Å⁻¹ apart, times the cell's volume. Where a second band is nearly level at the same wavevector, the mean includes the element with it too, which may be zero by symmetry. In the Born approximation the rate of scattering between them goes as its square. It isn't a mobility, and says nothing of scattering between other states. It's left out where the dopant mixes them strongly with further levels.", "known_error": "The masses missed our check against measured plasma energies: for 10 pairs of host and dopant, HSE06's median error was 32%, and the meta-GGAs' 19 to 34%. In HSE06, Mo in In₂O₃ got no mass, and counts as a miss. P in Ge was within 1%, Sn in In₂O₃ about 10% too light, C in GaAs 45% too heavy, and Nb in SrTiO₃ 65% too light. Two labs' masses for Al in ZnO themselves differ by a factor of 1.8. The rise of the absorption edge, or of the Fermi level over the valence edge, missed our check: for 10 donors in oxides and GaN, HSE06's was always above the measured one, by a median of 0.24 eV, or 82%, and the meta-GGAs' by 0.23 to 0.29 eV. It had the right order in 39 of the 41 pairs of one lab's samples that differ by over 0.05 eV. The gap's narrowing by carriers missed our check: for Si in β-Ga₂O₃ and Zn in GaAs, HSE06 gave only about 12% of that inferred from measurements, and the meta-GGAs about 5%. In our tests on F in ZnO and Al in Si, a cutoff of 620 eV with finer grids moved the meta-GGAs' change of gap, Fermi level and mass by at most 1%. For Al in 54 atoms of Si, a finer k-mesh moved HSE06's by 3%, 1% and under 1%. The array's shape matters. For 147 dopants in two shapes of cell, scaled to one concentration, r²SCAN's change of gap differed by a median of 0.012 eV (28% of it), and for one in ten by over 0.04 eV, or more than its own size. Between two shapes of cell, for 120 donors and acceptors in r²SCAN, the dopant's effect on the Fermi level differed by a median of 0.006 eV (2% of its depth), and for one in ten by over 0.04 eV (9%). Its effect on the mass differed by under 4% of the mass for nine in ten.", "HSE06, a screened hybrid": {"k_mesh": "3×3×3, through Γ", "spin": "It was run without spin.", "outcome": "Each dopant gives 1 free electron to the host's conduction band, or 2.3×10²¹ cm⁻³.", "undoped_gap_eV": 1.82, "gap_change_eV": -0.167, "conduction_edge": {"shift_eV": -0.252, "weight_kept_percent": 98, "on_the_dopant_percent": 6.6}, "valence_edge": {"shift_eV": -0.085, "weight_kept_percent": 99, "on_the_dopant_percent": 2.5}, "free_electrons": {"with_the_dopant": {"fermi_level_above_the_conduction_edge_eV": 0.46, "fermi_level_above_the_valence_edge_eV": 2.113, "optical_mass_in_electron_masses": 0.387, "unscreened_plasma_energy_eV": 2.85}, "undoped_in_a_uniform_background": {"gap_change_eV": -0.066, "fermi_level_above_the_conduction_edge_eV": 0.459, "optical_mass_in_electron_masses": 0.384, "unscreened_plasma_energy_eV": 2.86}, "undoped_with_rigid_bands": {"fermi_level_above_the_conduction_edge_eV": 0.45, "optical_mass_in_electron_masses": 0.391, "unscreened_plasma_energy_eV": 2.84, "states_at_the_fermi_level_per_eV_cm3": 9.2e+21}}, "band_at_the_fermi_surface": {"slope_over_the_undoped_band's": 1.01, "at_each_pair_of_k_points": [1.0, 1.01, 1.01, 1.01], "with_only_the_seven_nearest_put_down_to_the_array": 1.01, "with_the_array's_own_slowing": 1.0, "weight_kept_percent": 97, "on_the_dopant_percent": 6.8, "mostly_in_its_shell": "p", "on_the_replaced_atom_when_undoped_percent": 2.8}, "notes": ["The dopant's effect on the Fermi level's depth is uncertain. Against the uniform background it's +0.00 eV by the sampled k-points, but -0.04 eV by the two cells' own k-meshes, of a depth of 0.46 eV."]}, "r²SCAN, a meta-GGA": {"k_mesh": "6×6×6, shifted off Γ", "spin": "It was run without spin.", "outcome": "Each dopant gives 1 free electron to the host's conduction band, or 2.3×10²¹ cm⁻³.", "undoped_gap_eV": 1.364, "gap_change_eV": -0.113, "conduction_edge": {"shift_eV": -0.203, "weight_kept_percent": 98, "on_the_dopant_percent": 6.5}, "valence_edge": {"shift_eV": -0.09, "weight_kept_percent": 99, "on_the_dopant_percent": 2.5}, "free_electrons": {"with_the_dopant": {"fermi_level_above_the_conduction_edge_eV": 0.443, "fermi_level_above_the_valence_edge_eV": 1.694, "optical_mass_in_electron_masses": 0.405, "unscreened_plasma_energy_eV": 2.79}, "undoped_in_a_uniform_background": {"gap_change_eV": -0.019, "fermi_level_above_the_conduction_edge_eV": 0.442, "optical_mass_in_electron_masses": 0.402, "unscreened_plasma_energy_eV": 2.8}, "undoped_with_rigid_bands": {"fermi_level_above_the_conduction_edge_eV": 0.44, "optical_mass_in_electron_masses": 0.402, "unscreened_plasma_energy_eV": 2.8, "states_at_the_fermi_level_per_eV_cm3": 9.4e+21}, "rigid_bands'_change_with_spin_orbit_coupling": {"fermi_level's_depth_eV": 0.0, "optical_mass_percent": 0}}, "band_at_the_fermi_surface": {"slope_over_the_undoped_band's": 0.99, "at_each_pair_of_k_points": [0.98, 0.99, 1.0, 1.0], "with_only_the_seven_nearest_put_down_to_the_array": 0.99, "with_the_array's_own_slowing": 0.98, "weight_kept_percent": 97, "on_the_dopant_percent": 6.6, "mostly_in_its_shell": "p", "on_the_replaced_atom_when_undoped_percent": 2.8}, "scattering_potential_for_electrons_eV_ang3": 27.0, "notes": ["The dopant's effect on the Fermi level's depth is uncertain, as another method's note shows."]}, "TASK, a meta-GGA made for band gaps": {"k_mesh": "6×6×6, shifted off Γ", "spin": "It was run without spin.", "outcome": "Each dopant gives 1 free electron to the host's conduction band, or 2.3×10²¹ cm⁻³.", "undoped_gap_eV": 1.574, "gap_change_eV": -0.13, "conduction_edge": {"shift_eV": -0.219, "weight_kept_percent": 99, "on_the_dopant_percent": 6.4}, "valence_edge": {"shift_eV": -0.089, "weight_kept_percent": 99, "on_the_dopant_percent": 2.4}, "free_electrons": {"with_the_dopant": {"fermi_level_above_the_conduction_edge_eV": 0.468, "fermi_level_above_the_valence_edge_eV": 1.912, "optical_mass_in_electron_masses": 0.389, "unscreened_plasma_energy_eV": 2.85}, "undoped_in_a_uniform_background": {"gap_change_eV": -0.039, "fermi_level_above_the_conduction_edge_eV": 0.468, "optical_mass_in_electron_masses": 0.385, "unscreened_plasma_energy_eV": 2.86}, "undoped_with_rigid_bands": {"fermi_level_above_the_conduction_edge_eV": 0.464, "optical_mass_in_electron_masses": 0.386, "unscreened_plasma_energy_eV": 2.85, "states_at_the_fermi_level_per_eV_cm3": 8.9e+21}}, "band_at_the_fermi_surface": {"slope_over_the_undoped_band's": 0.99, "at_each_pair_of_k_points": [0.98, 0.99, 1.0, 1.0], "with_only_the_seven_nearest_put_down_to_the_array": 0.99, "with_the_array's_own_slowing": 0.99, "weight_kept_percent": 97, "on_the_dopant_percent": 6.5, "mostly_in_its_shell": "p", "on_the_replaced_atom_when_undoped_percent": 2.8}, "scattering_potential_for_electrons_eV_ang3": 31.0, "notes": ["The dopant's effect on the Fermi level's depth is uncertain, as another method's note shows."]}, "LAK, a meta-GGA made for gaps and bonding": {"k_mesh": "6×6×6, shifted off Γ", "spin": "It was run without spin.", "outcome": "Each dopant gives 1 free electron to the host's conduction band, or 2.3×10²¹ cm⁻³.", "undoped_gap_eV": 1.714, "gap_change_eV": -0.122, "conduction_edge": {"shift_eV": -0.21, "weight_kept_percent": 98, "on_the_dopant_percent": 6.7}, "valence_edge": {"shift_eV": -0.088, "weight_kept_percent": 99, "on_the_dopant_percent": 2.6}, "free_electrons": {"with_the_dopant": {"fermi_level_above_the_conduction_edge_eV": 0.437, "fermi_level_above_the_valence_edge_eV": 2.029, "optical_mass_in_electron_masses": 0.421, "unscreened_plasma_energy_eV": 2.73}, "undoped_in_a_uniform_background": {"gap_change_eV": -0.019, "fermi_level_above_the_conduction_edge_eV": 0.437, "optical_mass_in_electron_masses": 0.418, "unscreened_plasma_energy_eV": 2.75}, "undoped_with_rigid_bands": {"fermi_level_above_the_conduction_edge_eV": 0.436, "optical_mass_in_electron_masses": 0.418, "unscreened_plasma_energy_eV": 2.74, "states_at_the_fermi_level_per_eV_cm3": 9.3e+21}}, "band_at_the_fermi_surface": {"slope_over_the_undoped_band's": 0.99, "at_each_pair_of_k_points": [0.98, 0.99, 0.99, 1.0], "with_only_the_seven_nearest_put_down_to_the_array": 0.99, "with_the_array's_own_slowing": 0.98, "weight_kept_percent": 97, "on_the_dopant_percent": 6.8, "mostly_in_its_shell": "p", "on_the_replaced_atom_when_undoped_percent": 2.7}, "scattering_potential_for_electrons_eV_ang3": 35.0, "notes": ["The dopant's effect on the Fermi level's depth is uncertain, as another method's note shows."]}, "agreement": "The methods agree on the number of free carriers. At the undoped lattice the gap narrows in HSE06, r²SCAN, TASK and LAK. Against the rigid bands', the optical mass changes by no more than 8% in HSE06, r²SCAN, TASK and LAK."}, "run_times": ["PBEsol relaxation of a doped cell in VASP, 6 runs (64 atoms): 174 to 396 s each on 8 vCPUs (AMD EPYC).", "r²SCAN relaxation of a doped cell in VASP (64 atoms): 377 s on 16 vCPUs (AMD EPYC).", "r²SCAN relaxation of a doped cell in VASP (64 atoms): 544 s on 32 vCPUs (Intel Xeon).", "r²SCAN relaxation of a doped cell in VASP (32 atoms): 209 s on 8 vCPUs (AMD EPYC).", "r²SCAN bands of the doped cell in VASP (32 atoms): 216 s on 8 vCPUs (Intel Xeon).", "r²SCAN stress of the doped cell in VASP (32 atoms): 304 s on 8 vCPUs (AMD EPYC).", "r²SCAN stress of the undoped cell in VASP (32 atoms): 250 s on 8 vCPUs (AMD EPYC).", "r²SCAN bands of the undoped cell in VASP (32 atoms): 164 s on 8 vCPUs (AMD EPYC).", "r²SCAN bands of the undoped cell with carriers in a uniform background in VASP (32 atoms): 235 s on 8 vCPUs (AMD EPYC).", "TASK bands of the doped cell in VASP (32 atoms): 274 s on 8 vCPUs (AMD EPYC).", "TASK bands of the undoped cell in VASP (32 atoms): 152 s on 8 vCPUs (AMD EPYC).", "TASK bands of the undoped cell with carriers in a uniform background in VASP (32 atoms): 205 s on 8 vCPUs (Intel Xeon).", "LAK bands of the doped cell in VASP (32 atoms): 269 s on 8 vCPUs (AMD EPYC).", "LAK bands of the undoped cell in VASP (32 atoms): 223 s on 8 vCPUs (Intel Xeon).", "LAK bands of the undoped cell with carriers in a uniform background in VASP (32 atoms): 245 s on 8 vCPUs (AMD EPYC).", "HSE06 bands of the doped cell in VASP (32 atoms): 623 s on 32 vCPUs (AMD EPYC).", "HSE06 bands of the undoped cell in VASP (32 atoms): 445 s on 32 vCPUs (AMD EPYC).", "HSE06 bands of the undoped cell with carriers in a uniform background in VASP (32 atoms): 426 s on 32 vCPUs (AMD EPYC)."]}